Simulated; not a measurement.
{"formula": "YH2", "space_group": "Fm-3m", "property": "relaxed structure and ground state", "method": {"name": "r²SCANh", "program": "dft", "in_general": "The crystal is relaxed with density functional theory in a plane-wave PAW code, using r²SCANh, a hybrid of r²SCAN with a tenth of exact exchange, with spin. DFT starts from a learned potential's guess (PET-MAD or PET-OMat) where that lies near the starting structure, and from the starting structure too where the guess goes far. A few collinear magnetic orders are tried wherever a moment survives, and the relaxation keeps the starting symmetry unless such an order lowers it. All this is at 0 K, for perfectly ordered crystals, without zero-point energy, spin–orbit coupling, a Hubbard U or long-range dispersion forces. Here r²SCAN relaxes each crystal first and searches its magnetic orders. r²SCANh then relaxes it again on a coarser k-mesh, and its energy is corrected to the usual mesh by the change that r²SCAN shows between the two. That leaves an error of about 2 meV per atom in an insulator, and up to 20 in a metal. Where both functionals give a crystal no moments and a gap of over 0.15 eV, and r²SCAN shows that the coarser mesh displaces its structure, that is corrected in the same way."}, "notes": ["r²SCANh began from r²SCAN's result, and ran on a coarser k-mesh. Its energy is corrected to the usual mesh by the change that r²SCAN shows between the two, which in a metal leaves it uncertain by 5 to 20 meV per atom."], "values": {"volume_Å3_per_atom": 11.7, "density_g_per_cm3": 4.3, "formation_energy_eV_per_atom": -0.81, "band_gap_eV": 0.0, "magnetic_order": "none"}, "structure": {"cell": {"a": 5.197}, "sites": [["Y", "4a", 0, 0, 0], ["H", "8c", 0.25, 0.25, 0.25]], "relaxed_in": "r²SCANh", "starting_structure": "a measured one from the Crystallography Open Database", "before_relaxation": {"space_group": "Fm-3m", "cell": {"a": 5.199}, "sites": [["Y", "4a", 0, 0, 0], ["H", "8c", 0.25, 0.25, 0.25]]}}, "measured": ["Measured at an unlisted temperature: a = 5.199 Å (Wyckoff, Crystal Structures, volume 1, 1963; COD 9009050). The relaxed volume is 0.1% smaller."], "notes_on_the_results": {"notes": ["Relaxed YH₂: space group Fm-3m, 3 atoms in the primitive cell, 11.70 Å³ per atom, 4.30 g/cm³", "Neighbours: Y has 8 H at 2.25 Å and 12 Y at 3.67 Å [YH₈ cube]. H has 4 Y at 2.25 Å.", "Formation energy: −0.810 eV per atom, from hcp Y (space group P6_3/mmc, ferromagnetic in the lowest state that our search found in r²SCANh, unlike the real metal; the moments lower it by about 75 meV per atom) and H₂ molecules.", "Magnetism: no moments. No lower state with moments came from a search in r²SCAN.", "r²SCAN had relaxed the crystal to 11.73 Å³ per atom.", "Band gap (r²SCANh): none, so it is a metal."]}, "run_times": {"this_calculation": ["The learned potential PET-MAD, first guess at the structure, which DFT may not use (3 atoms): 15 s on 4 vCPUs (Intel Xeon).", "r²SCAN single point, 6 runs (3 atoms): from 3 s (1,024 k-points, light settings) to 8 s (6×6×6 k-mesh, spin-polarised) on 4 vCPUs, summing to 30 s.", "r²SCAN relaxation, 2 runs (3 atoms, 4 steps): 7 s (18×18×18 k-mesh) and 9 s (1,024 k-points) on 4 vCPUs (Intel Xeon).", "r²SCAN relaxation (3 atoms, 18×18×18 k-mesh, spin-polarised, 4 steps): 13 s on 16 vCPUs (Intel Xeon).", "r²SCANh relaxation (3 atoms, 9×9×9 k-mesh, 4 steps): 20 s on 16 vCPUs (AMD EPYC).", "Together these used 13 vCPU-minutes."]}}